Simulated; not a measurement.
{"material": "Pm-3m FeRh(100) on P4₂/mnm CoF₂(110)", "family": "metals on semiconductors and insulators", "design": {"substrate": "CoF2", "film": "FeRh", "fit": 1}, "method": "One abrupt interface between two stoichiometric slabs in vacuum, at 0 K, with the film strained to the substrate. Indices are on the axes of each space group's standard setting. Each crystal was relaxed beforehand in r²SCAN+rVV10 in VASP. The learned potential PET-MAD ranked its faces and endings, and with D3 chose the arrangement, and but for magnetic metals and some other magnets set the film's thinning and inner displacements and each slab's far face, which DFT holds as they are. r²SCAN+rVV10 in our DFT code (PAW, 480 eV, dipole correction) relaxed up to 6 Å on each side of the interface, and the same atoms of each slab alone, for up to three pairs of endings. The values are those of the pair with the highest work of separation less the cost of its two cuts, which is the potential's less what the bare slabs gain in DFT. Band edges are those of the unstrained bulk crystals in HSE06, plus any spin–orbit shift from r²SCAN in VASP, lined up by the atoms' potentials in each slab's middle, and followed to the interface along any field there.", "check_against_measurements": {"summary": "The barriers were compared with published measurements on 249 pairs, whatever face was measured and with a pair's two barriers related by its measured gap, and were 0.45 eV off for electrons and 0.53 for holes (root mean square), with the largest misses on wide gaps. Their differences between two substrates under one metal beat predicting none, though for electrons only narrowly without the gaps of over 5 eV, but those between two metals on one substrate didn't: they were 0.44 eV off against 0.38, though 70% of those measured at 0.2 eV or more had the right sign. The works were compared with those of 62 pairs, mostly from liquid drops on ceramics or glass and then raised by 28% (the median by which the solid metals' calculated surface energies exceed their liquids' measured surface tensions), and were 0.76 J/m² too high on average, most of all on nitrides, SiC and diamond, and their differences were worse than predicting none (1.04 against 0.54 J/m²). The dipole is unchecked. Where two metals' barriers were calculated to differ by 0.65 eV or more, the measured difference was typically a third of that, so a ranking of metals is the calculation's, and may not hold in real contacts. The 25 electron barriers that were calculated at 0.6 eV or less, with 1.5 eV or more for holes, were 0.5 eV too low on average. About a fifth of the library was added after this comparison: most of its magnets, ordered alloys and semimetals, every crystal of over 24 atoms, and those with Pr, Nd or a noble gas. Eleven electron barriers with those metals, seven of them Cr's, were then 0.77 eV off, or 0.43 without Cr on BN, which was 2.2 eV too low. Three more were stopped unfinished.", "properties": {"electron barrier": {"bar": "missed, with an error in a change of substrate of 0.63 eV, against a bar of 0.40 and 1.31 for predicting no change", "least_change_taken_as_resolved": "0.65 eV"}, "hole barrier": {"bar": "missed, with an error in a change of substrate of 0.80 eV, against a bar of 0.40 and 1.71 for predicting no change", "least_change_taken_as_resolved": "0.8 eV"}}, "failed": {"a barrier's change between two metals on one substrate": "an error of 0.44 eV, against a bar of 0.40 and 0.38 for predicting no change", "work of separation": "an error in a change of 1.04 J/m², against a bar of 0.45 and 0.54 for predicting no change"}}, "known_limit": "Against measurements of liquid metals on crystals with a gap, this method's works of separation did worse than predicting no change. They are those of ideal, clean faces, and can be many times the measured ones, above all on diamond, SiC and nitrides.", "warnings": ["r²SCAN often makes a magnetic metal's moments too large, as it may FeRh's.", "HSE06 can miss a magnet's gap by over 1 eV. It makes those of iron(III)'s and chromium(III)'s oxides too wide, and those of manganese(II)'s compounds too narrow.", "Only one relative direction of the two magnets' spins was tried.", "Nothing tests how far the two crystals would react in time, or whether this interface could be grown. Other faces, endings or oxygen contents can give very different values."], "caution": "Some of these results are doubtful; see the notes after them.", "substrate": {"formula": "CoF2", "space_group": "P4_2/mnm", "lattice_lengths_A": [4.632, 4.632, 3.179], "face": "(110)", "cells_in_the_ending": 1, "outer_planes_before_relaxing": "F, Co₂F₂ at 1.3 Å, F at 2.6 Å", "on_the_relaxed_bare_face": "each element's outermost atom lies at a depth of 0.0 Å for F and 1.1 Å for Co", "space_group_note": "The group is that without the spins. The cell was relaxed in a magnetic order of lower symmetry.", "hse06_gap_eV": 4.97, "r2scan_rvv10_gap_without_spin_orbit_coupling_eV": 1.71, "spin_orbit_coupling_included": false, "bare_ionisation_energy_eV": 7.99, "bare_electron_affinity_eV": 3.02}, "film": {"formula": "FeRh", "space_group": "Pm-3m", "lattice_lengths_A": [2.984, 2.984, 2.984], "face": "(100)", "cells_in_the_ending": 1, "outer_planes_before_relaxing": "Fe, Rh at 1.5 Å, Fe at 3.0 Å", "on_the_relaxed_bare_face": "each element's outermost atom lies at a depth of 0.0 Å for Fe and 1.5 Å for Rh", "note": "The lattice lengths are the unstrained crystal's, and the bare levels the strained film's.", "bare_work_function_eV": 3.77}, "fit": "5 cells of FeRh(100) on 2 of CoF₂(110), with [02-1] along [001], in 41.6 Å² and 112 atoms; the film is strained by −1.8% and −4.7% in the plane and +3.6% along its normal", "values": {"electron_barrier_eV": 2.5, "hole_barrier_eV": 2.47, "work_of_separation_J_per_m2": 1.63, "shortest_distance_across_A": 1.96, "interface_dipole_eV": -1.75}, "standard_errors": {}, "definitions": {"electron_barrier_eV": "The substrate's conduction edge less the Fermi level.", "hole_barrier_eV": "The Fermi level less the substrate's valence edge.", "work_of_separation_J_per_m2": "The energy to part the interface into two relaxed slabs, with the film still strained.", "shortest_distance_across_A": "The shortest distance between an atom of the substrate and one of the film.", "interface_dipole_eV": "How far joining raises the film's levels against the substrate's, from where a common vacuum level puts them."}, "search": ["the learned potential PET-MAD, with D3's dispersion, relaxed 32 placings of 2 pairs of endings, and has a work of separation of 2.08 J/m² for this one", "CoF₂ ends, before relaxing and in one cell of its face, in F, Co₂F₂ at 1.3 Å, F at 2.6 Å", "FeRh ends, before relaxing and in one cell of its face, in Fe, Rh at 1.5 Å, Fe at 3.0 Å", "the potential has no spin, and was given Zn in place of Co and V in place of Fe", "in the search, magnetic FeRh kept its bulk's structure throughout"], "other_endings": ["in the same DFT with FeRh ending in Rh, Fe at 1.5 Å, Rh at 3.0 Å, which ranks 0.54 J/m² behind: electron barrier 2.50 eV, hole barrier 2.47 eV, dipole −1.18 eV and work of separation 1.04 J/m², with a bare work function of 4.35 eV for FeRh and Rh–F nearest across (its joined cell's furthest atom, of Co, moved 0.34 Å; less sure, for states deep in a bare slab's gap)"], "bonding": "shortest distance across 1.96 Å (Fe–F, the film's atom first); contacts within 1.17 times their covalent radii and 0.7 Å of both atoms' shortest: Fe–F 7.2 per nm² at 1.96–2.20 Å, Fe–Co 9.6 per nm² at 2.51–2.90 Å", "magnetism": ["bulk CoF₂ is antiferromagnetic, with 2.7 µB on Co, which came lowest from 7 collinear starts in VASP's r²SCAN before it was relaxed; longer and non-collinear orders weren't tried, and the real crystal's may differ", "in our DFT code's spheres, which differ from VASP's, its magnetic atoms nearest the interface have 2.2 to 2.6 µB on Co, against 2.6 µB on Co at the bare face; inside the slab they have 2.6 µB on Co", "CoF₂'s cells are counted as magnetic ones, and its slab's moments needn't cancel", "bulk FeRh is ferromagnetic, with 3.4 µB on Fe and 1.1 µB on Rh and 4.4 µB for each formula unit, which came lowest from 4 collinear starts in VASP's r²SCAN before it was relaxed, by 55 meV for each magnetic atom; longer and non-collinear orders weren't tried, and the real crystal's may differ", "in our DFT code's spheres, which differ from VASP's, its magnetic atoms nearest the interface have 3.1 to 3.3 µB on Fe, against 3.3 µB on Fe at the bare face; inside the slab they have 3.4 µB on Fe", "with spins started as in the bulk, the joined cell has 87.4 µB, and its parts 88.3"], "moments_of_the_structures_atoms_bohr_magnetons": [-0.09, 2.55, -2.56, 0.04, 0.04, -0.0, -0.01, 2.58, -2.58, 0.02, 0.02, -0.03, -0.03, 2.58, -2.58, 0.02, 0.02, -0.02, -0.02, 2.58, -2.58, 0.02, 0.02, -0.02, -0.02, 2.54, -2.59, 0.03, 0.03, -0.06, -0.03, 2.25, -2.56, -0.01, 0.03, -0.01, -0.09, 2.55, -2.56, 0.04, 0.04, -0.0, -0.01, 2.58, -2.58, 0.02, 0.02, -0.03, -0.03, 2.58, -2.58, 0.02, 0.02, -0.02, -0.02, 2.58, -2.58, 0.02, 0.02, -0.02, -0.01, 2.54, -2.58, 0.03, 0.03, -0.04, -0.03, 2.42, -2.57, 0.0, 0.01, -0.0, 1.15, 3.4, 1.1, 3.38, 1.08, 3.38, 1.0, 3.28, 1.15, 3.4, 1.11, 3.38, 1.08, 3.39, 1.0, 3.28, 1.15, 3.4, 1.11, 3.38, 1.08, 3.39, 0.97, 3.14, 1.16, 3.4, 1.1, 3.38, 1.07, 3.38, 0.94, 3.26, 1.15, 3.4, 1.11, 3.39, 1.08, 3.39, 1.01, 3.32], "structure": {"cell_A": [[6.358, 0.0, 0.0], [0.0, 6.55, 0.0], [0.0, 0.0, 44.8]], "symbols": "F Co Co F F F F Co Co F F F F Co Co F F F F Co Co F F F F Co Co F F F F Co Co F F F F Co Co F F F F Co Co F F F F Co Co F F F F Co Co F F F F Co Co F F F F Co Co F F F Rh Fe Rh Fe Rh Fe Rh Fe Rh Fe Rh Fe Rh Fe Rh Fe Rh Fe Rh Fe Rh Fe Rh Fe Rh Fe Rh Fe Rh Fe Rh Fe Rh Fe Rh Fe Rh Fe Rh Fe", "substrate_atoms": 72, "positions_from_the_learned_potential_A": [[0.0, 6.55, 6.82], [0.0, 3.28, 8.18], [1.59, 0.0, 7.94], [1.59, 2.07, 7.96], [1.59, 4.49, 7.98], [0.0, 0.01, 9.38], [0.0, 3.27, 10.14], [6.36, 6.55, 11.36], [1.59, 3.27, 11.45], [1.59, 5.26, 11.41], [1.59, 1.29, 11.41], [0.0, 3.28, 12.7], [0.0, 0.0, 13.4], [0.0, 3.28, 14.69], [1.59, 0.0, 14.69], [1.59, 1.99, 14.69], [1.59, 4.56, 14.69], [0.0, 0.0, 15.98], [0.0, 3.28, 16.68], [0.0, 0.0, 17.96], [1.59, 3.28, 17.96], [1.59, 5.26, 17.96], [1.59, 1.29, 17.96], [0.0, 3.28, 19.25], [0.0, 0.0, 19.95], [0.01, 3.28, 21.13], [1.57, 0.04, 21.34], [1.61, 2.01, 21.14], [1.6, 4.59, 21.46], [6.29, 0.19, 22.65], [0.12, 2.87, 23.09], [6.21, 6.34, 24.93], [1.59, 3.52, 24.19], [1.5, 5.45, 24.16], [1.66, 1.83, 25.32], [6.31, 3.6, 25.45], [3.18, 6.55, 6.82], [3.18, 3.28, 8.18], [4.77, 0.0, 7.94], [4.77, 2.07, 7.96], [4.77, 4.49, 7.98], [3.18, 0.01, 9.38], [3.18, 3.27, 10.14], [3.18, 6.55, 11.36], [4.77, 3.27, 11.45], [4.77, 5.26, 11.41], [4.77, 1.29, 11.41], [3.18, 3.28, 12.7], [3.18, 0.0, 13.4], [3.18, 3.28, 14.69], [4.77, 0.0, 14.69], [4.77, 1.99, 14.69], [4.77, 4.56, 14.69], [3.18, 0.0, 15.98], [3.18, 3.28, 16.68], [3.18, 0.0, 17.96], [4.77, 3.28, 17.96], [4.77, 5.26, 17.96], [4.77, 1.29, 17.96], [3.18, 3.28, 19.25], [3.18, 0.0, 19.95], [3.17, 3.29, 21.15], [4.77, 0.02, 21.28], [4.75, 2.03, 21.26], [4.77, 4.56, 21.35], [3.21, 0.21, 22.71], [3.12, 2.95, 23.17], [3.36, 6.4, 24.72], [4.83, 3.12, 24.01], [4.75, 5.02, 23.98], [4.28, 2.05, 25.6], [2.86, 4.2, 25.75], [1.66, 3.7, 37.98], [2.3, 5.66, 36.44], [1.66, 3.7, 34.89], [2.3, 5.66, 33.34], [1.66, 3.7, 31.8], [2.3, 5.66, 30.25], [1.66, 3.7, 28.71], [2.3, 5.66, 27.16], [2.94, 1.08, 37.98], [3.57, 3.04, 36.44], [2.94, 1.08, 34.89], [3.57, 3.04, 33.34], [2.94, 1.08, 31.8], [3.57, 3.04, 30.25], [2.94, 1.08, 28.71], [3.57, 3.04, 27.16], [5.48, 2.39, 37.98], [6.12, 4.35, 36.44], [5.48, 2.39, 34.89], [6.12, 4.35, 33.34], [5.48, 2.39, 31.8], [6.12, 4.35, 30.25], [5.48, 2.39, 28.71], [6.12, 4.35, 27.16], [0.39, 6.32, 37.98], [1.03, 1.73, 36.44], [0.39, 6.32, 34.89], [1.03, 1.73, 33.34], [0.39, 6.32, 31.8], [1.03, 1.73, 30.25], [0.39, 6.32, 28.71], [1.03, 1.73, 27.16], [4.21, 5.01, 37.98], [4.84, 0.42, 36.44], [4.21, 5.01, 34.89], [4.84, 0.42, 33.34], [4.21, 5.01, 31.8], [4.84, 0.42, 30.25], [4.21, 5.01, 28.71], [4.84, 0.42, 27.16]], "relaxed_positions_A": [[0.0, 6.55, 6.82], [0.0, 3.28, 8.18], [1.59, 0.0, 7.94], [1.59, 2.07, 7.96], [1.59, 4.49, 7.98], [0.0, 0.01, 9.38], [0.0, 3.27, 10.14], [6.36, 6.55, 11.36], [1.59, 3.27, 11.45], [1.59, 5.26, 11.41], [1.59, 1.29, 11.41], [0.0, 3.28, 12.7], [0.0, 0.0, 13.4], [0.0, 3.28, 14.69], [1.59, 0.0, 14.69], [1.59, 1.99, 14.69], [1.59, 4.56, 14.69], [0.0, 0.0, 15.98], [0.0, 3.28, 16.68], [0.0, 0.0, 17.96], [1.59, 3.28, 17.96], [1.59, 5.26, 17.96], [1.59, 1.29, 17.96], [0.0, 3.28, 19.25], [0.0, 0.0, 19.95], [0.0, 3.32, 21.17], [1.58, 0.05, 21.33], [1.6, 2.03, 21.14], [1.59, 4.6, 21.33], [6.36, 0.09, 22.67], [0.03, 3.1, 23.11], [6.33, 6.54, 25.0], [1.6, 3.34, 24.3], [1.56, 5.32, 24.4], [1.65, 1.4, 24.94], [6.35, 3.38, 25.56], [3.18, 6.55, 6.82], [3.18, 3.28, 8.18], [4.77, 0.0, 7.94], [4.77, 2.07, 7.96], [4.77, 4.49, 7.98], [3.18, 0.01, 9.38], [3.18, 3.27, 10.14], [3.18, 6.55, 11.36], [4.77, 3.27, 11.45], [4.77, 5.26, 11.41], [4.77, 1.29, 11.41], [3.18, 3.28, 12.7], [3.18, 0.0, 13.4], [3.18, 3.28, 14.69], [4.77, 0.0, 14.69], [4.77, 1.99, 14.69], [4.77, 4.56, 14.69], [3.18, 0.0, 15.98], [3.18, 3.28, 16.68], [3.18, 0.0, 17.96], [4.77, 3.28, 17.96], [4.77, 5.26, 17.96], [4.77, 1.29, 17.96], [3.18, 3.28, 19.25], [3.18, 0.0, 19.95], [3.18, 3.32, 21.17], [4.78, 0.05, 21.35], [4.77, 2.03, 21.16], [4.77, 4.6, 21.34], [3.16, 0.12, 22.64], [3.17, 3.11, 23.12], [3.17, 6.53, 24.79], [4.78, 3.3, 24.27], [4.74, 5.3, 24.36], [4.76, 1.35, 24.8], [3.21, 3.51, 25.56], [1.78, 3.53, 38.1], [2.41, 5.5, 36.55], [1.78, 3.53, 35.0], [2.41, 5.5, 33.46], [1.78, 3.54, 31.91], [2.42, 5.46, 30.32], [1.75, 3.51, 28.73], [2.4, 5.57, 27.14], [3.05, 0.91, 38.1], [3.68, 2.88, 36.55], [3.05, 0.91, 35.0], [3.68, 2.88, 33.46], [3.04, 0.91, 31.9], [3.68, 2.88, 30.31], [3.04, 0.9, 28.77], [3.67, 2.84, 27.34], [5.59, 2.22, 38.1], [6.23, 4.19, 36.55], [5.59, 2.22, 35.0], [6.23, 4.19, 33.46], [5.59, 2.23, 31.91], [6.23, 4.16, 30.32], [5.6, 2.2, 28.74], [6.32, 4.52, 27.15], [0.5, 6.15, 38.1], [1.14, 1.57, 36.55], [0.5, 6.15, 35.0], [1.14, 1.57, 33.46], [0.5, 6.16, 31.89], [1.16, 1.6, 30.34], [0.5, 6.18, 28.88], [1.08, 1.24, 27.05], [4.32, 4.84, 38.1], [4.95, 0.26, 36.55], [4.32, 4.84, 35.0], [4.95, 0.26, 33.46], [4.33, 4.84, 31.89], [4.93, 0.29, 30.33], [4.33, 4.85, 28.77], [4.94, 0.18, 27.08]], "largest_force_eV_per_A": 0.378}, "notes_on_the_results": {"warnings": ["Alone, the slab of CoF₂ has states deep in its gap, as a face that isn't fully reconstructed does. Its bare levels, the dipole and the work may therefore be far from a real surface's, and so may the line-up where the crystals hardly bond.", "CoF₂'s d shells can be filled in several ways of nearly equal energy, and no lower one was sought, in the bulk or in a slab. Its gap and the work are less sure for that.", "Real FeRh is ferromagnetic only above about 370 K, and an antiferromagnet below that (Barton et al., Sci. Rep. 7, 44397).", "Relaxation hadn't settled in the joined cell (0.38 eV/Å)."]}, "run_times": ["structure search with the learned potential PET-MAD and D3 (112 atoms): 178 s on 16 vCPUs (Intel Xeon).", "r²SCAN+rVV10 potentials and edges of a bulk crystal in our DFT code (6 atoms): 6 s on 16 vCPUs (AMD EPYC).", "HSE06 band edges of a bulk crystal in our DFT code (6 atoms): 8 s on 16 vCPUs (AMD EPYC).", "r²SCAN+rVV10 relaxation of a slab in our DFT code, 9 runs (40 to 112 atoms): 197 to 8,796 s each on 16 vCPUs (AMD EPYC, Intel Xeon).", "r²SCAN+rVV10 single point of a slab in our DFT code, 2 runs (112 atoms): 1,169 to 1,652 s each on 60 vCPUs (Intel Xeon).", "r²SCAN+rVV10 single point of a slab in our DFT code, 3 runs (40 to 72 atoms): 197 to 894 s each on 16 vCPUs (AMD EPYC, Intel Xeon)."]}